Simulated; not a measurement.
{"formula": "Y2NiB10", "space_group": "Pbam", "property": "optical response and colour of a metal", "method": {"name": "r²SCAN", "program": "dft", "known_error": "In our tests on 21 metals, its reflectance near 633 nm missed the measured one by 4 percentage points in the median, but by 19 to 28 in copper, TiN and AuAl₂, and in an earlier test by 38 in VN."}, "notes": ["The spectrum is that of independent particles, without local fields or spin–orbit coupling. The free electrons' damping isn't calculated, but taken as 0.1 eV. The transitions between bands are smeared by 0.1 eV, and their lifetimes, which would smooth peaks and dips, are left out.", "A reflectance is a flat surface's at normal incidence, and the colour is that of its mirror reflection in daylight. They and ε are means over polarisations. The film is free-standing and has that mean ε, and the sunlight is AM1.5G. The sphere is far smaller than the wavelength, and a value for a range is a mean over photon energy.", "The lowest plasmon is taken as the first energy at which ε₁ rises through zero with an ε₂ under 2, or under 5 if that zero is sharp. The strongest peak of energy loss can lie far higher. Over 8 eV ε₁ often grazes zero, so the plasmon can be many eV wide, and another zero could have counted. Its energy hasn't been tested against measurement."], "values": {"unscreened_plasma_energy_of_free_electrons_eV": 3.26, "least_unscreened_plasma_energy_over_polarisations_eV": 2.7, "polarisation_of_plasmon_and_onset": "along c", "lowest_plasmon_eV": 19.52, "interband_onset_eV": null, "reflectance_percent": {"450 nm": 35, "550 nm": 40, "633 nm": 42, "650 nm": 42}, "permittivity_at_633_nm": {"ε1": 4.8, "ε2": 14}, "interband_ε2": {"0.5 eV": 40, "0.75 eV": 24, "1 eV": 19, "1.25 eV": 13, "1.5 eV": 11, "2 eV": 14, "3 eV": 8.9, "5 eV": 8.2}, "colour_CIELAB": {"L*": 70, "a*": 0, "b*": 6, "C*": 6}, "sunlight_absorbed_by_an_opaque_piece_percent": 54, "daylight_through_a_10_nm_film_percent": 35, "width_of_hyperbolic_range_eV": 0.0, "absorption_of_a_small_sphere_in_water_um2_per_um3": {"400 to 700 nm": 16, "700 to 1350 nm": 8.9}, "mean_interband_ε2_from_800_to_2500_nm": 19}, "structure": {"cell": {"a": 5.536, "b": 11.062, "c": 4.139}, "sites": [["Y", "4g", 0.1855, 0.3626, 0], ["Ni", "2b", 0, 0, 0.5], ["B", "4h", 0.0279, 0.186, 0.5], ["B", "4h", 0.1268, 0.5408, 0.5], ["B", "4h", 0.1604, 0.6985, 0.5], ["B", "8i", 0.2, 0.1142, 0.1988]], "relaxed_in": "r²SCAN", "starting_structure": "a calculated one from the Materials Project"}, "ground_state": {"method": "r²SCAN", "program": "dft", "energy_above_hull_meV_per_atom": 0, "magnetic_order": "none"}, "notes_on_the_results": {"notes": ["The free electrons' plasma energy is 3.26 eV (3.4 along a, 2.7 along b and 3.6 along c). The plasmon is given for light polarised along c, where the crystal conducts best. That polarisation's ε₁ first rises through zero at 1.62 eV, but with an ε₂ of 8.1 that is too damped to count as a plasmon. The lowest zero that is sharp, or has little loss, is the plasmon at 19.52 eV.", "Up to 8 eV, the mean ε₂ of the transitions between bands has a local peak of 14 at 1.9 eV. For light polarised along c, the ε₂ of the transitions between bands is already over 1 at 0.3 eV, the lowest energy that is looked at, so no onset is given. A clear window, in which it stays under 1 just above the plasmon, is looked for only where the plasmon lies under 5 eV.", "At 633 nm, by axis, ε is 6.0 + 16i along a, 5.3 + 16i along b and 3.1 + 9.0i along c. Depending on the polarisation, it reflects 46% along a, 46% along b and 35% along c, a contrast of 11 points.", "The absorption of a small sphere of it in water has no strong, clear peak between 0.5 and 5 eV, but rises to 40 μm² per μm³ by 5 eV. The sphere's plasmon needs ε₁ near −3.5 and a small ε₂.", "From 0.63 eV to 1.61 eV, ε₁ is negative for one polarisation and positive for another, and that is the widest of several such stretches. But to count as hyperbolic it has to be larger in size than ε₂ in both, and no such range is 0.05 eV wide. Within that stretch it comes nearest at 1.39 eV, where ε is 5.5 + 12i along a, 4.0 + 14i along b and −4.0 + 8.8i along c."]}, "run_times": {"this_property": ["r²SCAN single point with independent-particle optics (26 atoms, 240 k-points, 120-point k-mesh for the optics, 189 bands, k·p interpolation between the k-points): 41 s on 16 vCPUs (AMD EPYC)."]}}